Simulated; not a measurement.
{"formula": "FeAl2O4", "space_group": "Fd-3m", "property": "relaxed structure and ground state", "method": {"name": "vdW-DF-cx", "program": "VASP 6.6.1", "in_general": "The crystal is relaxed with density functional theory in VASP, a plane-wave PAW code, using vdW-DF-cx, a nonlocal van der Waals functional, with spin. DFT starts from a learned potential's guess (PET-MAD or PET-OMat) where that lies near the starting structure, and from the starting structure too where the guess goes far. A few collinear magnetic orders are tried wherever a moment survives, and the relaxation keeps the starting symmetry unless such an order lowers it. All this is at 0 K, for perfectly ordered crystals, without zero-point energy, spin–orbit coupling or a Hubbard U. VASP gives the energies, forces and stresses, and our own optimiser moves the atoms and the cell, with the stress corrected for the finite cutoff.", "caveats": ["This functional's exchange is a GGA's, which makes a magnetic insulator's gap far too narrow, or closes it. In our test rev-vdW-DF2 gave NiCl₂ 1.0 eV, where HSE06 gave 4.2.", "The ground state's runs didn't search the filling of the open d or f shell, so a state of lower energy, perhaps with a gap, may have been missed."]}, "notes": ["This functional's exchange is a GGA's, which makes a magnetic insulator's gap far too narrow, or closes it. In our test rev-vdW-DF2 gave NiCl₂ 1.0 eV, where HSE06 gave 4.2."], "values": {"volume_Å3_per_atom": 9.67, "density_g_per_cm3": 4.26, "formation_energy_eV_per_atom": -2.516, "band_gap_eV": 0.0, "magnetic_order": "antiferromagnetic", "net_spin_moment_μB_per_formula_unit": 0.0, "largest_atomic_spin_moment_μB": 3.13}, "structure": {"origin_choice": 2, "cell": {"a": 8.152}, "sites": [["Fe", "8a", 0.125, 0.125, 0.125], ["Al", "16d", 0.5, 0.5, 0.5], ["O", "32e", 0.2647, 0.2647, 0.2647]], "relaxed_in": "vdW-DF-cx", "starting_structure": "a calculated one from the Materials Project", "before_relaxation": {"space_group": "Fd-3m", "origin_choice": 2, "cell": {"a": 8.127}, "sites": [["Fe", "8a", 0.125, 0.125, 0.125], ["Al", "16d", 0.5, 0.5, 0.5], ["O", "32e", 0.2652, 0.2652, 0.2652]]}}, "notes_on_the_results": {"notes": ["Relaxed FeAl₂O₄: space group Fd-3m, 14 atoms in the primitive cell, 9.67 Å³ per atom, 4.26 g/cm³", "Neighbours: Fe has 4 O at 1.97 Å [FeO₄ tetrahedron]. Al has 6 O at 1.93 Å [AlO₆ octahedron, angles 83 to 97°]. O has 3 Al at 1.93 Å and 1 Fe at 1.97 Å. The shortest Al–Al distance is 2.88 Å, Fe–Al 3.38 Å and Fe–Fe 3.53 Å.", "Formation energy: −2.516 eV per atom, from ferromagnetic bcc Fe (space group Im-3m), fcc Al (space group Fm-3m) and O₂ molecules.", "Magnetism: antiferromagnetic, with no net moment. Spins are opposed in all of the Fe–Fe pairs at 3.53 Å. The spins form alternating (100) layers, 2.0 Å apart. The moments within atomic spheres, whose radii are about 0.4 of each atom's shortest bond and so grow with it, are Fe ±3.13, O ±0.07 μB.", "This is the lowest state found from 14 collinear starts. On the structure relaxed from parallel spins, rougher runs with fewer k-points give the states these energies in meV per Fe, by the share of Fe–Fe pairs that are opposed: this order (all at 3.53 Å), −33; 3/4 at 3.53 Å, −17.2; parallel, 0; half at 3.53 Å, +0.6. With the full k-points, and relaxed only where that promised a gain, this state lies 33 meV per Fe below parallel spins. Relaxing this order promised next to no gain, so its structure is the one to which the parallel start relaxed. The list leaves out further states, from +1.2 up.", "The Fe ions lie on a symmetry axis with their d level partly filled. Uniform strains that split it led to no clearly lower state, but no run started from a Jahn–Teller distortion that alternates from ion to ion. So vdW-DF-cx could have missed a gap that needs such a distortion, or an order of the orbitals or charges.", "Band gap (vdW-DF-cx): none, so it is a metal. The density of states at the Fermi level, averaged over about 0.1 eV, is 1.15 per eV per atom."]}, "run_times": {"this_calculation": ["VASP, vdW-DF-cx single point, 21 runs (14 atoms): from 30 s (5×5×5 k-mesh, light settings) to 2.5 min (7×7×7 k-mesh, spin-polarised) on 16 vCPUs, summing to 28 min.", "VASP, vdW-DF-cx single point, 3 runs (28 atoms, 64 k-points, spin-polarised, light settings): 88 s to 4.1 min each on 32 vCPUs, summing to 7.0 min.", "The learned potential PET-OMat, finite-difference Hessian to precondition DFT's relaxation (14 atoms): 13 s on 4 vCPUs (Intel Xeon).", "VASP, vdW-DF-cx relaxation (14 atoms, 5×5×5 k-mesh, spin-polarised, 3 steps): 2.6 min on 16 vCPUs (Intel Xeon).", "VASP, vdW-DF-cx single point with band energies (14 atoms, 7×7×7 k-mesh, bands at 47 k-points, spin-polarised): 3.9 min on 16 vCPUs (AMD EPYC).", "Together these used 13 vCPU-hours."]}}